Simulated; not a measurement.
{"material": "amorphous SiO₂/largely crystalline HfO₂ with an oxide layer of Ge, at 3.6×10¹⁴ cations/cm²", "family": "thinner and thicker dipole layers between amorphous silica and largely crystalline hafnia", "design": {"dopant": "Ge", "codopant": null, "share": 50, "cations": 4}, "added_cations_1e14_per_cm2": {"Ge": 3.63}, "method": "Learned potentials made this structure. NEP89 quenched the two films, and PET-MAD relaxed them, and then, with every mass set to 25 u, melted the middle of the stack at 5000 K, held it at 3200 K for 4.5 ps, cooled it to 1400 K in 9 ps and then to 100 K, and relaxed it. r²SCAN at 500 eV (PAW, Γ point, dipole correction) then relaxed it for up to 12 steps, towards 0.12 eV/Å. Atoms tagged 0 stayed where the potentials put them, and those tagged 2 moved as one body. The undoped stacks' and crystalline oxides' values were calculated beforehand in the DFT code, with the same PAW files. A threshold shift is the vacuum step of a blank, which is the same stack with a layer of HfO₂, less this stack's. The blank's layer has as many cations as this one. What HSE06 adds to the blank is taken from a blank with eight. No cell was tested for whether bonds still join the silica to the hafnia.", "check_against_measurements": "At this dose the method failed its check. With La, Al and Y, mean shifts from the blank were 0.165 V off, where predicting no shift gives 0.166, though the three came out in the measured order. From the stack with no layer, which wasn't the check's zero, they were 0.05 V off. The measured values were interpolated or scaled from other doses, and the other elements and quantities are unchecked at this one. No measured shift was compared for Ge.", "limits": "There is no silicon channel, gate metal or fixed charge, and the layer was put at the interface by hand. The potentials have no explicit long-range electrostatics. PET-MAD's energies favour large dipoles more than r²SCAN's do, so it probably exaggerates differences between layers. The slab's free faces can set its gap. The melt's height is fixed by an assumed volume for each oxide, which the added thickness mostly repeats.", "note": "This is one small glass. Its step scatters from glass to glass by 0.6 to 1.2 V, depending on the layer, so only the mean of many is a prediction. A state's shares are as the DFT code divides it among the atoms, and another division would give other shares.", "zero_of_the_shifts": "The blank only adds HfO₂ to HfO₂, which should shift nothing, yet its vacuum step lies 0.21 ± 0.05 V from that of the stack with no layer, for an unknown cause. So the zero of these shifts is unsure by about that much, and those from the blank were mostly more negative than the measured ones.", "threshold_shift_of_all_cells_V": {"mean": 0.013, "standard_error": 0.075, "cells": 125, "mean_from_the_stack_with_no_layer": 0.232}, "r2SCAN": {"vacuum_step_hafnia_less_silica_eV": -0.512, "slab_gap_eV": 3.686, "highest_filled_state_shares": {"Si": 0.0, "O": 0.95, "Hf": 0.05, "Ge": 0.0}, "lowest_empty_state_shares": {"Si": 0.02, "O": 0.49, "Hf": 0.41, "Ge": 0.07}, "threshold_shift_V": -0.826, "largest_force_left_eV_per_angstrom": 0.103, "dopants": {"Ge": {"effective_coordination_number": 4.34, "oxygen_bond_angstrom": 1.786, "share_of_its_oxygens_on_Si": 0.35, "share_of_its_oxygens_on_Hf": 0.76}}, "Si_O_Si_bridges": 42, "oxygens_on_one_Si": 12, "O_O_bonds": 0}, "structure_from_the_learned_potentials": {"cell_angstrom": [10.5, 10.5, 28.0], "elements": "Si O O O O Si Si O O O Si O Si O O Si Si O Si Si O O O O O O O Si O O Si O O O O O O O Si O Si Si O O Si O Si O O O O Si O O O O Si O O O Si O O Si O O Si O O Si Si Si O O O O Hf O O Hf Hf O O O O O Hf O O O O O Hf O O O Hf O O O O O O Hf O O Hf Hf Hf O O O O O Hf O O Hf Hf Hf O O Hf O O Hf O O O O Hf Hf O O Hf O Hf O Hf Hf O Hf Hf O O Ge O O Ge O O Ge O Ge O O", "tags": "111110100100100011010101010011010011110010011010100100100001111001011011112111211211121112121122212211112122121221111112222221212122112222122222111111111111", "positions_angstrom": [[7.561, 3.081, 14.578], [4.893, 0.373, 11.797], [2.296, 8.747, 10.894], [8.816, 7.926, 16.4], [8.858, 9.516, 14.228], [1.683, 9.349, 6.014], [9.202, 6.836, 9.71], [3.358, 4.165, 8.609], [4.925, 0.256, 5.771], [8.381, 8.034, 10.372], [9.61, 0.079, 6.198], [5.833, 0.377, 8.238], [2.424, 1.1, 13.699], [0.012, 7.313, 8.89], [5.95, 8.423, 5.442], [5.747, 9.278, 8.508], [7.901, 1.705, 10.018], [0.19, 4.107, 12.324], [7.364, 8.308, 6.286], [4.899, 1.858, 11.032], [2.105, 6.207, 7.857], [9.797, 6.043, 10.986], [8.967, 1.576, 6.02], [9.602, 7.027, 13.737], [4.511, 8.769, 7.562], [5.865, 8.937, 10.046], [7.072, 8.589, 7.869], [4.584, 9.181, 5.968], [8.0, 0.095, 10.28], [1.953, 0.598, 12.256], [1.116, 0.447, 8.319], [1.558, 2.188, 14.518], [8.209, 4.13, 6.71], [3.106, 8.949, 5.29], [5.985, 2.57, 14.617], [0.349, 0.577, 16.132], [6.386, 2.118, 10.422], [4.654, 3.184, 11.959], [8.014, 2.541, 6.942], [8.266, 6.064, 8.61], [7.356, 9.188, 10.727], [0.682, 6.831, 7.485], [0.907, 7.991, 6.407], [0.153, 9.191, 12.298], [5.308, 9.496, 12.612], [1.533, 2.036, 8.304], [9.515, 2.931, 12.355], [8.243, 2.182, 8.514], [1.472, 4.908, 10.113], [2.145, 10.183, 7.326], [6.48, 2.259, 6.534], [1.28, 9.913, 11.338], [10.131, 0.107, 7.755], [10.202, 5.732, 6.829], [8.128, 3.406, 13.08], [7.892, 6.78, 6.117], [8.597, 5.654, 7.061], [3.987, 2.076, 7.344], [8.492, 9.428, 5.878], [0.758, 8.62, 14.925], [0.716, 5.404, 11.457], [3.541, 6.527, 10.143], [9.073, 2.433, 10.887], [5.31, 1.259, 6.975], [0.48, 10.253, 5.32], [3.712, 1.884, 9.906], [3.064, 2.584, 8.542], [0.928, 0.057, 9.902], [4.265, 8.198, 12.329], [2.675, 5.5, 9.177], [3.051, 7.435, 11.433], [10.125, 8.577, 13.725], [3.526, 5.299, 19.062], [4.317, 9.526, 16.562], [1.889, 9.299, 20.896], [3.498, 4.124, 14.836], [8.544, 6.246, 15.239], [8.594, 10.144, 17.075], [8.887, 9.299, 20.894], [2.147, 3.537, 16.158], [2.022, 1.166, 18.574], [3.639, 8.972, 22.708], [0.007, 3.452, 15.877], [0.505, 10.462, 18.742], [2.859, 10.326, 14.628], [1.885, 1.326, 20.694], [10.478, 9.248, 17.105], [0.174, 5.233, 19.09], [3.659, 0.065, 19.051], [5.388, 4.047, 20.894], [7.67, 4.494, 15.306], [8.889, 4.051, 20.898], [4.629, 0.825, 15.543], [3.897, 1.769, 13.833], [3.638, 1.28, 22.648], [0.137, 6.532, 22.659], [3.64, 10.411, 21.178], [6.862, 0.037, 19.059], [7.138, 6.53, 22.654], [1.889, 4.05, 20.893], [1.209, 2.902, 18.066], [8.416, 2.478, 18.053], [4.033, 7.74, 18.603], [5.313, 6.143, 18.55], [0.141, 3.721, 22.708], [9.108, 5.572, 17.102], [5.388, 7.826, 22.284], [0.137, 10.413, 21.179], [5.155, 9.342, 18.423], [7.137, 3.721, 22.71], [1.837, 5.361, 16.911], [0.137, 8.974, 22.707], [8.886, 1.327, 20.698], [3.295, 1.826, 16.795], [2.77, 8.529, 15.54], [5.335, 5.602, 16.653], [3.84, 7.108, 14.848], [8.55, 6.904, 18.557], [9.886, 3.825, 17.832], [8.887, 7.827, 22.285], [8.889, 6.578, 20.7], [3.64, 6.53, 22.656], [5.388, 2.575, 22.284], [5.386, 1.326, 20.698], [0.138, 1.28, 22.651], [1.851, 6.532, 18.519], [7.136, 8.972, 22.709], [1.852, 6.461, 12.137], [5.386, 6.574, 20.701], [8.415, 1.889, 15.291], [8.888, 2.575, 22.284], [1.887, 7.828, 22.288], [6.695, 7.871, 18.213], [7.182, 5.412, 19.076], [0.138, 5.165, 21.185], [5.389, 9.297, 20.892], [3.639, 5.164, 21.183], [7.139, 1.279, 22.655], [7.427, 9.291, 15.498], [7.139, 5.162, 21.182], [1.887, 6.578, 20.703], [1.888, 2.575, 22.28], [7.139, 10.413, 21.181], [3.638, 3.721, 22.708], [10.343, 7.805, 18.587], [5.277, 6.156, 15.022], [10.026, 1.684, 13.256], [6.854, 9.092, 12.256], [4.695, 3.545, 13.679], [6.767, 7.291, 15.004], [6.382, 0.506, 16.583], [10.24, 1.807, 15.043], [5.545, 5.145, 13.623], [7.69, 0.94, 17.819], [5.588, 9.866, 14.22], [1.86, 8.26, 17.25]]}, "structure_after_r2SCAN": {"cell_angstrom": [10.5, 10.5, 28.0], "elements": "Si O O O O Si Si O O O Si O Si O O Si Si O Si Si O O O O O O O Si O O Si O O O O O O O Si O Si Si O O Si O Si O O O O Si O O O O Si O O O Si O O Si O O Si O O Si Si Si O O O O Hf O O Hf Hf O O O O O Hf O O O O O Hf O O O Hf O O O O O O Hf O O Hf Hf Hf O O O O O Hf O O Hf Hf Hf O O Hf O O Hf O O O O Hf Hf O O Hf O Hf O Hf Hf O Hf Hf O O Ge O O Ge O O Ge O Ge O O", "tags": "111110100100100011010101010011010011110010011010100100100001111001011011112111211211121112121122212211112122121221111112222221212122112222122222111111111111", "positions_angstrom": [[7.397, 3.122, 14.486], [4.832, 0.386, 11.75], [2.164, 8.699, 10.946], [8.564, 7.969, 16.321], [8.656, 9.567, 14.188], [1.683, 9.349, 6.014], [9.192, 6.842, 9.712], [3.358, 4.165, 8.609], [4.925, 0.256, 5.771], [8.364, 8.027, 10.398], [9.61, 0.079, 6.198], [5.833, 0.377, 8.238], [2.242, 1.142, 13.633], [0.012, 7.313, 8.89], [5.95, 8.423, 5.442], [5.747, 9.278, 8.508], [7.859, 1.698, 10.004], [0.152, 4.072, 12.292], [7.364, 8.308, 6.286], [4.854, 1.866, 11.005], [2.105, 6.207, 7.857], [9.779, 6.01, 10.959], [8.967, 1.576, 6.02], [9.4, 7.082, 13.675], [4.511, 8.769, 7.562], [5.847, 8.914, 10.036], [7.072, 8.589, 7.869], [4.584, 9.181, 5.968], [7.961, 0.088, 10.274], [1.786, 0.609, 12.203], [1.116, 0.447, 8.319], [1.37, 2.219, 14.456], [8.209, 4.13, 6.71], [3.106, 8.949, 5.29], [5.821, 2.612, 14.485], [0.164, 0.633, 16.111], [6.347, 2.117, 10.403], [4.567, 3.212, 11.878], [8.014, 2.541, 6.942], [8.266, 6.064, 8.61], [7.324, 9.179, 10.739], [0.682, 6.831, 7.485], [0.907, 7.991, 6.407], [-0.032, 9.214, 12.241], [5.224, 9.516, 12.573], [1.533, 2.036, 8.304], [9.428, 2.948, 12.323], [8.243, 2.182, 8.514], [1.46, 4.895, 10.092], [2.145, 10.183, 7.326], [6.48, 2.259, 6.534], [1.151, 9.889, 11.322], [10.131, 0.107, 7.755], [10.202, 5.732, 6.829], [8.05, 3.478, 13.023], [7.892, 6.78, 6.117], [8.597, 5.654, 7.061], [3.987, 2.076, 7.344], [8.492, 9.428, 5.878], [0.547, 8.704, 14.86], [0.692, 5.369, 11.439], [3.509, 6.538, 10.147], [9.014, 2.45, 10.855], [5.31, 1.259, 6.975], [0.48, 10.253, 5.32], [3.676, 1.854, 9.881], [3.064, 2.584, 8.542], [0.891, 0.022, 9.869], [4.21, 8.212, 12.278], [2.675, 5.5, 9.177], [2.988, 7.415, 11.445], [9.914, 8.631, 13.676], [3.236, 5.339, 18.934], [4.098, 9.586, 16.469], [1.585, 9.349, 20.775], [3.301, 4.159, 14.734], [8.305, 6.293, 15.143], [8.356, 10.199, 17.013], [8.583, 9.349, 20.774], [1.934, 3.602, 16.062], [1.732, 1.21, 18.454], [3.335, 9.022, 22.588], [-0.219, 3.512, 15.753], [0.22, 10.502, 18.671], [2.678, 10.37, 14.556], [1.58, 1.376, 20.574], [10.226, 9.282, 17.034], [-0.108, 5.282, 18.974], [3.356, 0.096, 18.932], [5.084, 4.097, 20.774], [7.44, 4.53, 15.227], [8.585, 4.1, 20.777], [4.418, 0.897, 15.471], [3.713, 1.815, 13.731], [3.334, 1.33, 22.528], [-0.167, 6.582, 22.538], [3.336, 10.461, 21.057], [6.592, 0.083, 18.952], [6.834, 6.58, 22.533], [1.585, 4.1, 20.772], [0.969, 2.966, 17.951], [8.185, 2.533, 17.929], [3.758, 7.779, 18.475], [5.024, 6.181, 18.434], [-0.163, 3.771, 22.587], [8.855, 5.63, 16.998], [5.084, 7.876, 22.164], [-0.167, 10.463, 21.058], [4.881, 9.386, 18.348], [6.833, 3.771, 22.589], [1.533, 5.428, 16.781], [-0.167, 9.024, 22.587], [8.582, 1.377, 20.577], [3.086, 1.894, 16.701], [2.552, 8.588, 15.491], [5.065, 5.638, 16.537], [3.61, 7.184, 14.744], [8.266, 6.951, 18.45], [9.647, 3.89, 17.7], [8.583, 7.877, 22.164], [8.585, 6.628, 20.58], [3.335, 6.58, 22.536], [5.083, 2.625, 22.163], [5.082, 1.376, 20.577], [-0.166, 1.33, 22.53], [1.565, 6.585, 18.407], [6.832, 9.022, 22.588], [1.82, 6.406, 12.14], [5.082, 6.624, 20.58], [8.222, 1.909, 15.191], [8.584, 2.625, 22.163], [1.583, 7.878, 22.167], [6.414, 7.924, 18.074], [6.898, 5.47, 18.952], [-0.166, 5.215, 21.064], [5.085, 9.347, 20.772], [3.335, 5.214, 21.062], [6.835, 1.329, 22.534], [7.201, 9.345, 15.444], [6.835, 5.212, 21.062], [1.583, 6.628, 20.583], [1.584, 2.625, 22.16], [6.835, 10.463, 21.06], [3.334, 3.771, 22.587], [10.076, 7.838, 18.494], [5.04, 6.216, 14.915], [9.86, 1.664, 13.206], [6.782, 9.115, 12.252], [4.522, 3.589, 13.595], [6.528, 7.334, 14.916], [6.162, 0.592, 16.488], [10.047, 1.834, 14.987], [5.322, 5.211, 13.517], [7.44, 1.002, 17.742], [5.432, 9.913, 14.169], [1.61, 8.322, 17.178]]}, "run_times": ["melt and quench of 2 cells with the learned potential PET-MAD, 64 runs (156 atoms): 2,518 to 5,607 s each on 4 vCPUs (AMD EPYC, Intel Xeon).", "r²SCAN relaxation, 128 runs (156 atoms): 89 to 1,239 s each on 16 vCPUs (AMD EPYC, Intel Xeon).", "HSE06 single point, 3 runs (156 atoms): 444 to 1,556 s each on 16 vCPUs (AMD EPYC, Intel Xeon)."]}